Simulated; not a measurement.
{"formula": "Zr3ZnAl2", "space_group": "P4/mmm", "property": "plasma frequency and Fermi velocity", "method": {"name": "r²SCAN", "program": "The DFT code and BoltzTraP2 26.3.1", "known_error": "In our tests on 28 metals, its plasma frequencies missed the measured ones by 13% in the median and were mostly too high, most of all in the magnets Fe and FeSn, at 1.7 and 2.6 times the measured."}, "notes": ["BoltzTraP2 interpolated the bands from 432 irreducible k-points. The sums over the Fermi surface are at 300 K, without spin–orbit coupling. The plasma frequency is Drude's, unscreened. All electrons are taken to have one mean free path λ, which isn't calculated. Correlations that make electrons heavier are left out."], "values": {"plasma_frequency_eV": 4.45, "rms_fermi_velocity_1e5_m_per_s": 3.82, "resistivity_times_mean_free_path_1e-16_ohm_m2": 10.6, "lowest_plasma_frequency_eV": 3.07, "highest_plasma_frequency_eV": 4.99, "resistivity_times_mean_free_path_along_best_axis_1e-16_ohm_m2": 8.36, "resistivity_times_mean_free_path_along_worst_axis_1e-16_ohm_m2": 23.3}, "structure": {"cell": {"a": 3.048, "c": 12.214}, "sites": [["Zr", "1a", 0, 0, 0], ["Zr", "2g", 0, 0, 0.3384], ["Zn", "1d", 0.5, 0.5, 0.5], ["Al", "2h", 0.5, 0.5, 0.1701]], "relaxed_in": "r²SCAN", "starting_structure": "a calculated one from the Alexandria database"}, "ground_state": {"method": "r²SCAN", "program": "dft", "energy_above_hull_meV_per_atom": 74, "magnetic_order": "none"}, "notes_on_the_results": {"notes": ["The plasma frequency is 4.99 eV in the ab plane and 3.07 along c, with a root mean square of 4.45. On their own k-mesh, these sums have 0.98 states per eV and atom at the Fermi level.", "The resistivity times λ is 8.36 × 10⁻¹⁶ Ω m² in the ab plane and 23.3 along c, with a harmonic mean of 10.6."]}, "run_times": {"this_property": ["r²SCAN single point with band energies, 2 runs (6 atoms, 392 k-points): 9 s (bands at 84 k-points) and 11 s (bands at 180 k-points) on 4 vCPUs (AMD EPYC).", "r²SCAN single point with band energies, 3 runs (6 atoms, 392 k-points): from 5 s (bands at 432 k-points) to 7 s (bands at 320 k-points) on 16 vCPUs (AMD EPYC), summing to 18 s.", "BoltzTraP2, band interpolation and Boltzmann transport, 3 runs (6 atoms): from 6 s (4 bands, 84 irreducible k-points) to 9 s (5 bands, 432 irreducible k-points) on 4 vCPUs (AMD EPYC), summing to 22 s.", "Together these used 7.6 vCPU-minutes."]}}